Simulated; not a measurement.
{"formula": "CdSnSbP", "space_group": "I2_12_12_1", "property": "band gap", "method": {"name": "HSE06, without phonons or spin–orbit coupling, but for the values that name the coupling", "program": "dft"}, "notes": ["The change that spin–orbit coupling makes to the gap is from HSE06 made self-consistent with it.", "In our tests on 16 gaps under 4 eV, HSE06 with the coupling was 0.2 eV narrower than measured on average, and it can be 1 eV narrower in an ionic crystal."], "caution": "Some of these results are doubtful; see the notes after them.", "values": {"band_gap_eV": 0.38, "gap_type": "direct", "valence_top_at": "Γ", "conduction_bottom_at": "Γ", "least_direct_gap_eV": 0.38, "band_gap_with_spin_orbit_eV": 0.23, "least_direct_gap_with_spin_orbit_eV": 0.23}, "structure": {"cell": {"a": 6.127, "b": 6.264, "c": 12.297}, "sites": [["Cd", "4c", 0, 0.25, 0.1033], ["Sn", "4c", 0, 0.25, 0.6175], ["Sb", "4a", 0.2352, 0, 0.25], ["P", "4b", 0.25, 0.5161, 0]], "relaxed_in": "r²SCAN+rVV10", "starting_structure": "a calculated one from the Open Quantum Materials Database"}, "ground_state": {"method": "r²SCAN+rVV10", "program": "dft", "energy_above_hull_meV_per_atom": 44, "band_gap_eV": 0.08, "band_gap_with_spin_orbit_eV": 0.0, "magnetic_order": "none"}, "notes_on_the_results": {"notes": ["In so narrow a gap the coupling may have inverted the bands, which this calculation doesn't check."], "on_the_method": {"known_error": "In our tests on 27 semiconductors to which it gave under 1 eV, HSE06 missed the measured gap by 0.2 eV on average."}}, "run_times": {"this_property": ["HSE06 single point with band energies, 7 runs (8 atoms): from 37 s (48 k-points, bands at 2 k-points) to 86 s (75 k-points, bands at 4 k-points) on 16 vCPUs (AMD EPYC), summing to 7.2 min.", "HSE06+SOC single point (8 atoms, 48 k-points): 3.1 min on 16 vCPUs (AMD EPYC).", "HSE06+SOC single point with band energies, 3 runs (8 atoms, 48 k-points, bands at 4 k-points): 5.5 to 8.7 min each on 16 vCPUs, summing to 20 min.", "Together these used 8.2 vCPU-hours."]}}